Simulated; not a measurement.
{"formula": "HgIn2S4", "space_group": "Fd-3m", "property": "an insulator's gap by self-consistent GW, the same whatever the starting functional", "method": {"name": "QSGW, starting from the crystal as relaxed in r²SCAN", "program": "VASP 6.6.1; our DFT code", "as_run": ["QSGW, by VASP on top of our DFT code's G₀W₀, on the structure that r²SCAN relaxed in our DFT code, without spin–orbit coupling or phonons. Starting from HSE06, the levels and orbitals are iterated in both G and the screening."], "by_quantity": ["band gap, least direct gap: QSGW"], "in_general": "Quasiparticle self-consistent GW iterates the levels and orbitals until they reproduce themselves, so it doesn't depend on the starting functional. Its screening lacks the attraction between electrons and holes and is too weak, so its gaps were 0.55 eV wider than measured ones on average over 154 crystals (Großmann and colleagues, 2025). Spin–orbit coupling and phonons, which both narrow gaps, are left out. Our DFT code calculates the first step and VASP the further cycles. Our own scripts extrapolate the first step in plane waves and k-points, add the cycles' change, corrected for their coarse mesh, and interpolate onto denser bands."}, "notes": ["QSGW, by VASP on top of our DFT code's G₀W₀, on the structure that r²SCAN relaxed in our DFT code, without spin–orbit coupling or phonons. Starting from HSE06, the levels and orbitals are iterated in both G and the screening."], "values": {"band_gap_by_QSGW_in_eV": 1.8, "least_direct_gap_by_QSGW_in_eV": 2.03}, "structure": {"origin_choice": 2, "cell": {"a": 10.943}, "sites": [["Hg", "8a", 0.125, 0.125, 0.125], ["In", "16d", 0.5, 0.5, 0.5], ["S", "32e", 0.2601, 0.2601, 0.2601]], "relaxed_in": "r²SCAN", "starting_structure": "a measured one from the Crystallography Open Database"}, "notes_on_the_results": {"notes": ["Band gap by QSGW: 1.80 eV, indirect, from a point near k = (0.56, 0.56, 0) to Γ. The least direct gap is 2.03 eV, at Γ. Here k is in the reciprocal axes of the conventional cell.", "Between the two edge states HSE06 gives a gap of 1.42 eV, one step of GW from it gives 1.72 and QSGW gives 1.80.", "Spin–orbit coupling changes r²SCAN's gap by under 0.02 eV, which isn't included."], "on_the_method": {"caveats": ["The numerical error is about ±0.14 eV, its largest part from interpolating between the mesh's k-points."], "uncertainty_of_the_calculation": {"band gap": "0.14 eV"}}}, "run_times": {"this_calculation": ["Our DFT code, G₀W₀@HSE06 quasiparticle energies with their ground state (14 atoms, 16 k-points, 814 bands, 100 eV screening cutoff): 1.9 min on 4 vCPUs (Intel Xeon).", "Our DFT code, G₀W₀@HSE06 quasiparticle energies with their ground state (14 atoms, 3×3×3 k-mesh, 814 bands, 100 eV screening cutoff): 31 s on 16 vCPUs (Intel Xeon).", "Our DFT code, G₀W₀@r²SCAN quasiparticle energies with their ground state, 3 runs (14 atoms, 1 k-point): from 14 s (814 bands, 100 eV screening cutoff) to 39 s (1,663 bands, 165 eV screening cutoff) on 4 vCPUs (Intel Xeon), summing to 75 s.", "Our DFT code, G₀W₀@r²SCAN quasiparticle energies with their ground state (14 atoms, 1 k-point, 3,205 bands, 260 eV screening cutoff): 27 s on 16 vCPUs (Intel Xeon).", "Our DFT code, r²SCAN single point with band energies, 2 runs (14 atoms, 4×4×4 k-mesh): 12 s (bands at 4 k-points) and 12 s (bands at 2 k-points) on 4 vCPUs (Intel Xeon).", "Our DFT code, r²SCAN+SOC single point with band energies (14 atoms, 4×4×4 k-mesh, with a search for the band edges over many further k-points): 11 s on 16 vCPUs (AMD EPYC)."]}}